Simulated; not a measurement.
{"formula": "V5Fe6Sn", "space_group": "Immm", "property": "magnetocrystalline anisotropy and orbital moments", "method": {"name": "r²SCAN with spin–orbit coupling, in the projected form, by second variation, summed by tetrahedra, without the spins' canting", "program": "dft", "known_error": "On 20 ferromagnetic metals in our tests, given their measured structures and orders, it had the measured easy direction for 16 and the anisotropy constant within a factor of two for 10, but another order can reverse its sign. r²SCAN has no unique form for spins that can tilt. On 60 random magnets with small cells, in the DFT code but with smearing, older PAW data and coarser k-meshes, the spin–orbit part in its multicollinear form, which we trust less, differed from the projected form's by a median of 21%, and had the other sign for 6."}, "notes": ["The anisotropy field is 2K/M, the magnetic hardness is √(K/μ₀M²), and the bound on the energy product is for a coercivity as large as that field.", "The anisotropy is for 0 K, and includes the dipolar energy. We haven't tested the orbital moments against measurements.", "The remaining notes are on the crystal's structure and ground state.", "r²SCAN puts the magnetic metals Cr, Fe and Co too low in energy beside many of their compounds, so one that has been made can seem unstable, most of all where that element is among its competing phases.", "r²SCAN can give a metal moments that are too large, or that the real one lacks, and can choose the wrong order."], "structure": {"cell": {"a": 4.206, "b": 5.986, "c": 12.569}, "sites": [["V", "2a", 0, 0, 0], ["V", "4i", 0, 0, 0.334], ["V", "4j", 0.5, 0, 0.1679], ["Fe", "4h", 0, 0.2752, 0.5], ["Fe", "8l", 0, 0.2371, 0.1748], ["Sn", "2d", 0.5, 0, 0.5]], "relaxed_in": "r²SCAN", "starting_structure": "a calculated one from the Alexandria database"}, "values": {"anisotropy_constant_MJ_per_m3": 0.32, "anisotropy_energy_meV_per_magnetic_atom": 0.028, "easy_axis": "a", "hard_axis": "b", "direction_is_clear_of_the_k_point_error": true, "anisotropy_field_T": 1.8, "magnetic_hardness_parameter": 1.43, "bound_on_the_energy_product_kJ_per_m3": 39, "spin_magnetisation_T": 0.44, "orbital_moments_μB": {"spins along a": {"V1": -0.018, "V2": -0.024, "V3": -0.025, "Fe1": 0.052, "Fe2": 0.051}, "spins along c": {"V1": -0.019, "V2": -0.025, "V3": -0.027, "Fe1": 0.06, "Fe2": 0.051}}}, "ground_state": {"method": "r²SCAN", "program": "dft", "energy_above_hull_meV_per_atom": 118, "magnetic_order": "ferrimagnetic"}, "notes_on_the_results": {"notes": ["In the calculated order, spins are opposed in all of the Fe2–V2 pairs at 2.45 Å and in all of the Fe1–V1 pairs at 2.50 Å. An element's sites are numbered as they come in the structure. The real crystal's pattern can be another.", "Spin–orbit coupling is added to the collinear state by second variation. In r²SCAN the spin moments within atomic spheres are V1 −1.23, V2 −1.28, V3 −1.42, Fe1 2.38, Fe2 2.42 μB. The magnetic atoms are taken to be those of V1, V2, V3, Fe1 and Fe2.", "The easiest direction is a. Spins along c cost 0.0284 meV per magnetic atom more, and along b, the hardest, 0.0340. The barrier between the first two is K = 0.317 MJ/m³, to within about 0.013 from the k-points and how they are summed.", "In meV per magnetic atom, the energy along c less that along a is made of +0.0289 from spin–orbit coupling in second variation with smearing, −0.0010 from removing the smearing and +0.0005 from the dipolar fields between the atoms (without a sample's shape). Half the change in each element's spin–orbit energy is V +0.0064, Fe +0.0201, Sn +0.0019. That splits what two elements cause together equally between them, and would add up to the first part if second order were exact.", "Orbital moments are means over a site's atoms, projected on orthogonalised (Löwdin) atomic orbitals, in second variation, and positive where parallel to the atom's spin.", "The dipolar part is summed over the spin density of the run without spin–orbit coupling. It leaves out each atom's field on itself, taking an atom to be all the points that lie nearest to it. With touching spheres as the atoms, it would be +0.0007 meV per magnetic atom, in place of +0.0005.", "In its projected form, r²SCAN sees the spin density only along the direction that is being tested, so a tilt of the spins away from that direction has no exchange field. Symmetry lets the spins cant when they lie along some of these directions. The projected form leaves out the energy of that canting, which can exceed the whole anisotropy, and reverse its sign.", "The finest k-mesh has 1,944 points. The directions' energies are summed on it by tetrahedra, which have no smearing but converge more slowly with the k-mesh. The density, the spin and orbital moments and the elements' shares have a Gaussian smearing of 0.1 eV. The PAW data and the cutoff, of 561 eV, are the defaults of the DFT code."]}, "run_times": {"this_property": ["r²SCAN single point (12 atoms, 243 k-points, spin-polarised): 41 s on 4 vCPUs (Intel Xeon).", "NumPy and SciPy, dipolar sum over the spin density: 9 s on 4 vCPUs (Intel Xeon).", "r²SCAN single point with force-theorem magnetic anisotropy, continued from the converged state (12 atoms, 243 k-points, 1,944-point k-mesh for the non-self-consistent bands, spin-polarised): 7.1 min on 4 vCPUs (Intel Xeon).", "Together these used 32 vCPU-minutes."]}}